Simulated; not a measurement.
{"property": "binding of a point defect to a dislocation", "host": "SiC", "host_structure": "zinc-blende", "dislocation": "30° Shockley partial", "burgers_vector": "1/6⟨112⟩, 1.78 Å long", "line": "⟨110⟩", "glide_plane": "{111}", "core": "C core", "form": "glide set, with its core atoms paired along the line", "defect": "In in place of Si", "series": ["Substitutes for Si, and its vacancy, at the 30° Shockley partial (C core) in 3C-SiC, by defect", "In in place of Si at the dislocations of 3C-SiC, by dislocation"], "definition": "The defect's energy in the perfect crystal less that at its best place found at the core, each over the same cell without it, so that a positive value means attraction. The defect is defined by the atoms added and removed, and may take any shape. The main value has the Fermi level at the middle of each method's own gap, and on each side the charge that HSE06 makes stable there, among those found. The cores' own bands keep their filling.", "cell": "A periodic cell of 576 atoms, 12.3 Å long along the line, has two straight dislocations of opposite sign, joined by a ribbon of intrinsic stacking fault. Each lies 15 Å from the nearest other, and the cell was strained to cancel its mean stress, except along the line. The two cores are chemically unlike. One dislocation takes the defect.", "method": "Plane-wave PAW DFT in our DFT code, at 0 K, with no vibrations or spin–orbit coupling. Every run has a cutoff of 330 eV (the middle of its fade, and below the program's default for many elements) and Gaussian smearing of 0.01 eV. r²SCAN relaxed the structures, at its own lattice. The values in HSE06 and a dielectric-dependent r²SCAN hybrid (15.3% exact exchange, which is 1/ε∞ in r²SCAN) are single points on those. Each supercell's energy follows our DFT code's search for lower electronic states, magnetic ones included. The reference is a perfect supercell of 576 atoms with the same length along the line. Forces are under 0.02 eV/Å, at the k-point (¼, ¼, ¼). Charged cells have Kumagai and Oba's correction, with r²SCAN's static permittivity (a mean of 9.8), and the two cells are aligned by the potential at the atoms farthest from the cores. A charge counts only where our own test finds its carriers bound to the defect, and not spread through the cell or along a core. A carrier that only a hybrid's own relaxation would trap is missed.", "search": "At the core the learned potential PET-MAD made 67 relaxations, from unlike sites and from random leaps. At each charge of the main search another learned potential relaxed 46 starts. DFT relaxed 15 structures: the lowest of those and some sites picked for their strain or bonding, and at other charges its own lowest and some with a bond opened. The perfect crystal was searched likewise, with 6 in DFT.", "known_errors": "This kind of calculation missed its small check against measurements. In Si, r²SCAN binds neutral O 44% and neutral B 90% more strongly than measured, and neutral Au 53% more weakly, though measurements average over sites. A weaker check of sites, mostly against images of nitride alloys, passed with 9 of 10: in eight cases in GaN, AlN and diamond (four from one experiment) r²SCAN puts the solute on the observed side of the core, as its size alone would, and in GaN it picks the dislocation that gathers more Al, but not the one that gathers more Mg. Binding energies in other hosts, and the charge levels, are unchecked. In 15 repeats, a cell with 1.8 times the atoms changed r²SCAN's binding by 0.025 eV (3%) on average, and by up to 0.08 eV (20%) for a charged dopant in GaAs. In 5, a longer line changed it by 0.016 eV (1%) on average. In 29 random cases, two searches from different seeds, one twice as wide and neither with exchanges of atoms, gave main values within 0.05 eV in 25. For a vacancy and an interstitial in SiC they differed by 0.6 and 0.7 eV (19 and 66%). In 6 cases the energy at some charge differed by over 0.1 eV, so the other charges and the levels are less sure. On 67 bindings in 14 semiconductors, r²SCAN in VASP differed by 0.024 eV (2%) on average, and at most by 0.18 eV (43%), for Cu in InP. That leaves out five in which VASP ended in another spin state, and those in which it gave no value. In 58 tests of r²SCAN, PBEsol and RPBE on small cells, these settings gave forces within 0.5% of those at 600 eV with the default cores.", "charge": {"at_the_core": -1, "in_the_perfect_crystal": -1}, "binding_energy_eV": {"r²SCAN": 0.95, "HSE06": 0.94, "dielectric-dependent r²SCAN hybrid": 0.97}, "agreement": "All find attraction. They span 0.03 eV, or 3% of their mean size.", "by_charge": {"+3": {"r²SCAN at the core": "not calculated", "r²SCAN in the perfect crystal": "leaves holes in a band"}, "+1": {"r²SCAN at the core": "changes the other dislocation's bonds, probably by passing carriers to it", "r²SCAN in the perfect crystal": "4 C at 2.11–2.15 Å, 2.0 μB"}, "0": {"r²SCAN at the core": "4 C at 2.12–2.25 Å, 1.0 μB", "r²SCAN in the perfect crystal": "4 C at 2.11–2.18 Å, 1.0 μB", "binding_eV": {"r²SCAN": 1.41, "HSE06": 1.51}}, "−1": {"r²SCAN at the core": "4 C at 2.13–2.18 Å, 0.0 μB", "r²SCAN in the perfect crystal": "4 C at 2.12–2.13 Å, 0.0 μB", "binding_eV": {"r²SCAN": 0.95, "HSE06": 0.94}}}, "charge_levels": {"about": "Transitions between the charges that count, in eV above the perfect crystal's valence edge, so with no shallow, hydrogen-like ones. HSE06 has only the charges that r²SCAN makes stable, or nearly so, in or near its gap, at the core or in the crystal. The core's are given only within the window in which the clean core stays neutral, as judged by the clean array's bands and by opening a bond to trap two carriers.", "r²SCAN": {"crystal's_gap": 1.72, "in_the_perfect_crystal": {"0/−1": 0.29}, "window": [0.49, 1.72], "at_the_core": {"0/−1": 0.76}, "binding_eV_with_the_Fermi_level_at_the_window's_ends": [1.22, 0.95]}, "HSE06": {"crystal's_gap": 2.23, "in_the_perfect_crystal": {"+1/0": 0.03, "0/−1": 0.47}, "window": [0.53, 2.23], "at_the_core": {"0/−1": 1.04}, "binding_eV_with_the_Fermi_level_at_the_window's_ends": [1.45, 0.94]}}, "by_place": {"about": "r²SCAN's binding at each unlike place that it relaxed, with the charge −1 there and in the perfect crystal.", "columns": ["x from the core's middle (Å)", "y", "the clean site's volume (% over the crystal's)", "nearest atoms", "binding (eV)"], "rows": [[0.3, 2.7, 6.4, "4 C at 2.13–2.18 Å", 0.95], [-1.6, 0.3, 10.6, "4 C at 2.15–2.19 Å", 0.94], [1.3, 0.2, 10.7, "4 C at 2.14–2.19 Å", 0.91], [-6.4, -7.3, 0.1, "4 C at 2.12–2.13 Å", 0.03, "between the dislocations"], [1.5, 0.3, -0.3, "4 C at 2.09–2.15 Å", -0.3], [0.7, -4.9, -3.4, "4 C at 2.07–2.11 Å", -0.74]]}, "structures_in_r²SCAN": {"about": "Of the main states. Atoms are given in Å from the guest, with z along the line, and at the core y normal to {111}. The crystal's nearest neighbours are 1.89 Å apart. A Löwdin charge depends on its basis, and suits only a comparison of the two places.", "clean_core": {"period_ang": 6.16, "in_6.16_ang_of_line": {"rings_of_3_4_5_or_7_atoms": {"5": 3}, "atoms_without_their_four_usual_neighbours": {"C bonded to 1 C and 3 Si": 2}}, "shortest_and_longest_bonds_ang": {"Si–C": [1.81, 1.98], "C–C": [1.74, 1.74]}, "least_and_greatest_bond_angle_deg": [89, 128]}, "at_the_core": {"ang_from_the_core's_middle": 2.7, "side": "away from the extra half-plane (stretched)", "clean_site's_Voronoi_volume_percent_over_the_crystal's": 6.4, "clean_site's_neighbours": {"C": 4}, "electron's_potential_energy_at_the_clean_site_over_the_far_atoms'_eV": -0.27, "nearest_atoms": "4 C at 2.13–2.18 Å", "ang_off_its_site": 0.09, "host_atoms_that_moved_over_0.3_bonds": 0, "Lowdin_charge_e": 0.66, "moment_added_to_the_cell_muB": 0.0, "charge_correction_eV": 0.1, "atoms": ["In 0.00 0.00 0.00", "C 1.09 -0.64 -1.71", "C 0.03 2.17 -0.11", "C -2.05 -0.63 -0.40", "C 1.11 -0.66 1.76", "Si -2.76 0.08 1.17", "Si 1.22 -2.45 -1.32", "Si 0.04 0.03 3.05", "Si -0.88 2.64 1.39", "Si 0.03 0.03 -3.15", "Si 2.78 0.08 -1.50", "Si 1.82 2.64 -0.03", "Si 2.80 0.07 1.65", "Si -0.88 2.64 -1.68", "Si -2.05 -2.45 -0.76", "C -1.83 -0.54 2.72", "Si -2.78 0.10 -1.91"]}, "in_the_perfect_crystal": {"nearest_atoms": "4 C at 2.12–2.13 Å", "ang_off_its_site": 0.0, "host_atoms_that_moved_over_0.3_bonds": 0, "Lowdin_charge_e": 0.66, "moment_added_to_the_cell_muB": 0.0, "charge_correction_eV": 0.1, "atoms": ["In 0.00 0.00 0.00", "C 1.01 -0.71 1.73", "C 1.01 -0.71 -1.73", "C 0.00 2.13 0.00", "C -2.00 -0.71 0.00", "Si 0.02 -0.01 3.11", "Si 0.02 -0.01 -3.11", "Si -2.71 -0.01 1.54", "Si -0.89 2.56 1.54", "Si -2.71 -0.01 -1.54", "Si -0.89 2.56 -1.54", "Si -1.81 -2.53 0.00", "Si 1.78 2.56 0.00", "Si 2.69 -0.02 1.57", "Si 0.91 -2.53 1.57", "Si 2.69 -0.02 -1.57", "Si 0.91 -2.53 -1.57"]}}, "run_times": ["r²SCAN relaxation of the host alone in the dipole's cell, with a search for lower electronic states, in our DFT code (576 atoms): 290 s on 16 vCPUs (AMD EPYC).", "a search of a defect's sites and shapes, with the learned potential PET-MAD, 2 runs (576 atoms): 206 to 257 s each on 16 vCPUs (Intel Xeon).", "r²SCAN relaxation of the defect in the dipole's cell, with a search for lower electronic states, in our DFT code, 15 runs (576 atoms): 18 to 96 s each on one H100.", "relaxations with a learned potential, and not DFT, 7 runs (576 atoms): 3 to 7 s each on one shared H100.", "HSE06 single point of the defect in the dipole's cell, with a search for lower electronic states, in our DFT code, 2 runs (576 atoms): 29 to 33 s each on one H100.", "HSE06 single point of the host alone in the dipole's cell, with a search for lower electronic states, in our DFT code (576 atoms): 27 s on one H200.", "r²SCAN relaxation of carriers that the clean core traps, in the dipole's cell, with a search for lower electronic states, in our DFT code, 2 runs (576 atoms): 24 to 25 s each on one H100.", "HSE06 single point of carriers that the clean core traps, in the dipole's cell, with a search for lower electronic states, in our DFT code (576 atoms): 36 s on one H100.", "dielectric-dependent r²SCAN hybrid single point of the defect in the dipole's cell, with a search for lower electronic states, in our DFT code (576 atoms): 40 s on one H100.", "dielectric-dependent r²SCAN hybrid single point of the host alone in the dipole's cell, with a search for lower electronic states, in our DFT code (576 atoms): 38 s on one H200.", "r²SCAN relaxation of the host alone in the perfect supercell, with a search for lower electronic states, in our DFT code (576 atoms): 245 s on 16 vCPUs (AMD EPYC).", "r²SCAN relaxation of the defect in the perfect supercell, with a search for lower electronic states, in our DFT code, 6 runs (576 atoms): 18 to 119 s each on one H100.", "HSE06 single point of the defect in the perfect supercell, with a search for lower electronic states, in our DFT code, 3 runs (576 atoms): 31 to 40 s each on one H100.", "HSE06 single point of the host alone in the perfect supercell, with a search for lower electronic states, in our DFT code (576 atoms): 29 s on one H200.", "dielectric-dependent r²SCAN hybrid single point of the defect in the perfect supercell, with a search for lower electronic states, in our DFT code (576 atoms): 39 s on one H100.", "dielectric-dependent r²SCAN hybrid single point of the host alone in the perfect supercell, with a search for lower electronic states, in our DFT code (576 atoms): 36 s on one H200."]}